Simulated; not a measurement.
{"formula": "KBaCo2Br8", "space_group": "P-1", "property": "band gap", "method": {"name": "HSE06, without phonons or spin–orbit coupling", "program": "dft", "known_error": "In our tests on 44 magnetic insulators of 3d metals, HSE06 missed the measured gap, mostly an edge of absorption, by 0.7 eV on average, and was usually too wide."}, "notes": ["Whether the gap is direct is judged in the zone of the magnetic cell, which is twice as large as the crystal's primitive cell and folds its bands.", "HSE06 can hold up moments and open a false gap in a compound that is really a metal, as many with one d electron or a mixed valence are.", "The remaining notes are on the crystal's structure and ground state.", "r²SCAN+U+rVV10 can choose the wrong magnetic order, or give one to a crystal that really has none.", "With a U, an order of the d orbitals can distort a crystal far more than it really does."], "caution": "The crystal's structure or ground state is in some doubt; see the notes after the results.", "values": {"band_gap_eV": 0.52, "gap_type": "direct", "least_direct_gap_eV": 0.52, "sizes_of_the_largest_moments_within_atomic_spheres_μB": {"Co": 2.62, "Br": 0.14}}, "structure": {"cell": {"a": 5.82, "b": 7.139, "c": 10.326, "alpha": 99.18, "beta": 99.5, "gamma": 112.36}, "sites": [["K", "1a", 0, 0, 0], ["Ba", "1f", 0.5, 0, 0.5], ["Co", "2i", 0.168, 0.5055, 0.7557], ["Br", "2i", 0.1129, 0.1525, 0.6732], ["Br", "2i", 0.2198, 0.4927, 0.3662], ["Br", "2i", 0.2531, 0.5093, 0.003], ["Br", "2i", 0.4766, 0.858, 0.7841]], "relaxed_in": "r²SCAN+U+rVV10 (U = 2.3 eV on Co)", "starting_structure": "a calculated one from the Alexandria database"}, "ground_state": {"method": "r²SCAN+U+rVV10", "program": "dft", "energy_above_hull_meV_per_atom": 90, "band_gap_eV": 0.0, "magnetic_order": "antiferromagnetic"}, "notes_on_the_results": {"notes": ["The structure was relaxed as a metal's, since r²SCAN+U+rVV10 leaves it no gap.", "The remaining notes are on the crystal's structure and ground state.", "The crystal's relaxation began in space group R-3 with 12 atoms in the primitive cell, and didn't keep that symmetry.", "The crystal comes out as a metal with its U, which suits insulators: a U favours moments, and an order of charges or orbitals that would open a gap can be missed."]}, "run_times": {"this_property": ["HSE06 single point with band energies, 5 runs (24 atoms, 12 k-points, spin-polarised): from 75 s (bands at 5 k-points) to 2.2 min (bands at 15 k-points) on 32 vCPUs (Intel Xeon), summing to 8.0 min.", "PBEsol+U single point, 2 runs (24 atoms, 6 k-points, spin-polarised): 29 to 36 s each on 4 vCPUs (Intel Xeon).", "PBEsol+U search for the lowest filling of the orbitals (24 atoms, 6 k-points, spin-polarised, light settings): 3.1 min on 4 vCPUs (Intel Xeon).", "Together these used 4.5 vCPU-hours."]}}